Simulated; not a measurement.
{"formula": "V4Ru5In", "space_group": "P4/mmm", "property": "optical response and colour of a metal", "method": {"name": "r²SCAN", "program": "dft", "known_error": "In our tests on 21 metals, its reflectance near 633 nm missed the measured one by 4 percentage points in the median, but by 19 to 28 in copper, TiN and AuAl₂, and in an earlier test by 38 in VN."}, "notes": ["The spectrum is that of independent particles, without local fields or spin–orbit coupling. The free electrons' damping isn't calculated, but taken as 0.1 eV. The transitions between bands are smeared by 0.1 eV, and their lifetimes, which would smooth peaks and dips, are left out.", "A reflectance is a flat surface's at normal incidence, and the colour is that of its mirror reflection in daylight. They and ε are means over polarisations. The film is free-standing and has that mean ε, and the sunlight is AM1.5G. The sphere is far smaller than the wavelength, and a value for a range is a mean over photon energy.", "These are the figures of the magnetic order that is given, and can change much with that order. The plasma energy and colour can be far off if the moments are false.", "The lowest plasmon is taken as the first energy at which ε₁ rises through zero with an ε₂ under 2, or under 5 if that zero is sharp. The strongest peak of energy loss can lie far higher. Over 8 eV ε₁ often grazes zero, so the plasmon can be many eV wide, and another zero could have counted. Its energy hasn't been tested against measurement.", "The remaining notes are on the crystal's structure and ground state.", "r²SCAN can give a metal moments that are too large, or that the real one lacks, and can choose the wrong order."], "caution": "The crystal's structure or ground state is in some doubt; see the notes after the results.", "values": {"unscreened_plasma_energy_of_free_electrons_eV": 3.31, "least_unscreened_plasma_energy_over_polarisations_eV": 1.42, "polarisation_of_plasmon_and_onset": "across c", "lowest_plasmon_eV": 11.99, "interband_onset_eV": null, "reflectance_percent": {"450 nm": 63, "550 nm": 60, "633 nm": 61, "650 nm": 61}, "permittivity_at_633_nm": {"ε1": 8.7, "ε2": 37}, "interband_ε2": {"0.5 eV": 79, "0.75 eV": 51, "1 eV": 39, "1.25 eV": 32, "1.5 eV": 41, "2 eV": 37, "3 eV": 30, "5 eV": 11}, "colour_CIELAB": {"L*": 82, "a*": 0, "b*": -2, "C*": 2}, "sunlight_absorbed_by_an_opaque_piece_percent": 38, "daylight_through_a_10_nm_film_percent": 11, "width_of_hyperbolic_range_eV": 0.0, "absorption_of_a_small_sphere_in_water_um2_per_um3": {"400 to 700 nm": 7.2, "700 to 1350 nm": 2.9}, "mean_interband_ε2_from_800_to_2500_nm": 45}, "structure": {"cell": {"a": 3.004, "c": 15.581}, "sites": [["V", "2g", 0, 0, 0.0962], ["V", "2g", 0, 0, 0.2907], ["Ru", "1c", 0.5, 0.5, 0], ["Ru", "2h", 0.5, 0.5, 0.1887], ["Ru", "2h", 0.5, 0.5, 0.3754], ["In", "1b", 0, 0, 0.5]], "relaxed_in": "r²SCAN", "starting_structure": "a calculated one from the Alexandria database"}, "ground_state": {"method": "r²SCAN", "program": "dft", "energy_above_hull_meV_per_atom": 6, "magnetic_order": "ferromagnetic", "kind_of_order_is_decided_in_this_method": false}, "notes_on_the_results": {"notes": ["The free electrons' plasma energy is 3.31 eV (3.9 across c and 1.4 along c). The plasmon is given for light polarised across c, where the crystal conducts best. That polarisation's ε₁ first rises through zero at 0.90 eV, but with an ε₂ of 42 that is too damped to count as a plasmon. The lowest zero that is sharp, or has little loss, is the plasmon at 11.99 eV.", "Up to 8 eV, the mean ε₂ of the transitions between bands has a local peak of 46 at 1.6 eV. For light polarised across c, the ε₂ of the transitions between bands is already over 1 at 0.3 eV, the lowest energy that is looked at, so no onset is given. A clear window, in which it stays under 1 just above the plasmon, is looked for only where the plasmon lies under 5 eV.", "At 633 nm, depending on the polarisation, it reflects 59% across c and 63% along c, a contrast of 4 points.", "The absorption of a small sphere of it in water has no strong, clear peak between 0.5 and 5 eV, but rises to 39 μm² per μm³ by 5 eV. The sphere's plasmon needs ε₁ near −3.5 and a small ε₂.", "From 0.3 eV, the lowest energy that is looked at, to 0.89 eV, ε₁ is negative for one polarisation and positive for another, and that is the widest of several such stretches. But to count as hyperbolic it has to be larger in size than ε₂ in both, and no such range is 0.05 eV wide. Within that stretch it comes nearest at 0.30 eV, where ε is −142 + 183i across c and 82 + 120i along c.", "The remaining notes are on the crystal's structure and ground state.", "The magnetic order is undecided, since the lowest states are too close to rank with confidence."]}, "run_times": {"this_property": ["r²SCAN single point with independent-particle optics (10 atoms, 676 k-points, 338-point k-mesh for the optics, 166 bands, k·p interpolation between the k-points, spin-polarised): 72 s on 16 vCPUs (AMD EPYC)."]}}